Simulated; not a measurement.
{"formula": "Eu3BN3", "space_group": "P4/mmm", "property": "magnetic ground state among collinear orders", "method": {"name": "r²SCAN", "program": "dft", "known_error": "On compounds whose moments are Eu's in our tests, it told rightly whether a magnet has a net moment or is an antiferromagnet in 40 of 65, gave a net moment to 25 of the 51 antiferromagnets, and gave moments to all 6 that have no magnetic order. Its competing phases and elements may have used any of our builds. Put on one zero, their energies agreed within 0.13 meV per atom in nine of ten, but about one magnetic run in fifty ended in another state."}, "notes": ["The moments are spins alone, and a site's is that within a sphere whose radius is about 0.4 of its atom's shortest bond.", "A label such as Eu1 counts that element's sites, in the structure's order.", "The polarisation is averaged over about 0.1 eV.", "r²SCAN can make the volume of a compound of divalent Eu 5% too small.", "r²SCAN can choose the wrong magnetic order in a metal."], "caution": "Some of these results are doubtful; see the notes after them.", "values": {"magnetic_order": "ferromagnetic", "kind_of_order_is_decided_in_this_method": true, "net_moment_μB_per_formula_unit": 21.0, "magnetisation_T": 2.2, "site_moments_μB": {"Eu1": 6.62, "Eu2": 6.55, "N1": -0.26, "N2": -0.03}, "spin_polarisation_at_fermi_level_percent": 98, "whole_band_gap_of_the_insulating_spin_eV": 1.87, "list_of_orders": [{"order": "parallel spins", "energy_meV_per_magnetic_atom": 0}, {"order": "spins opposed in all of the Eu2–Eu2 pairs at 3.36 Å, none of the Eu1–Eu2 pairs at 3.52 Å, none of the Eu2–Eu2 pairs at 4.67 Å, none of the Eu1–Eu1 pairs at 5.27 Å and none of the Eu2–Eu2 pairs at 5.27 Å", "energy_meV_per_magnetic_atom": 7.3}, {"order": "spins opposed in half of the Eu2–Eu2 pairs at 3.36 Å, half of the Eu1–Eu2 pairs at 3.52 Å, all of the Eu2–Eu2 pairs at 4.67 Å, none of the Eu1–Eu1 pairs at 5.27 Å and none of the Eu2–Eu2 pairs at 5.27 Å", "energy_meV_per_magnetic_atom": 35}, {"order": "spins opposed in none of the Eu2–Eu2 pairs at 3.36 Å, half of the Eu1–Eu2 pairs at 3.52 Å, all of the Eu2–Eu2 pairs at 4.67 Å, all of the Eu1–Eu1 pairs at 5.27 Å and all of the Eu2–Eu2 pairs at 5.27 Å", "energy_meV_per_magnetic_atom": 53}]}, "structure": {"cell": {"a": 3.725, "c": 8.032}, "sites": [["Eu", "1a", 0, 0, 0], ["Eu", "2h", 0.5, 0.5, 0.2909], ["B", "1b", 0, 0, 0.5], ["N", "1c", 0.5, 0.5, 0], ["N", "2g", 0, 0, 0.3306]], "relaxed_in": "r²SCAN", "starting_structure": "a calculated one, made by putting other elements into a structure from the Materials Project or the Crystallography Open Database and relaxing it with the learned potential PET-OMat"}, "ground_state": {"method": "r²SCAN", "program": "dft", "energy_above_hull_meV_per_atom": 0}, "notes_on_the_results": {"notes": ["By their coarse meshes of k-points, the list's energies can be several meV off.", "The pairs that N bridges at over 140° are Eu–N–Eu at 4.67 Å (180°) and 5.27 Å (166 to 180°).", "This is the lowest state found from 13 collinear starts. The list's distances and energies, per Eu, are from rougher runs with fewer k-points, on the structure relaxed from parallel spins. With the two compared states relaxed and with the full k-points, the best other state lies 5.8 meV per Eu higher. The list leaves out further states, from +51 up.", "It is a half-metal, with its gap in the minority spin. r²SCAN puts europium's filled 4f states too high, which often closes a gap, and then makes its magnetic order and spin polarisation unreliable. In that functional the crystal's electrons nearly fill whole bands, so the real one may well be a semiconductor."]}}